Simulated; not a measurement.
{"formula": "V2CrPt8", "space_group": "C2/m", "property": "orbital make-up of the electronic states", "method": {"name": "r²SCAN, with Löwdin's projections of the states", "program": "our DFT code", "known_error": "In our tests on 61 crystals, our DFT code and VASP agreed within 0.05 eV on a centre and 1 point on a share nine times in ten, but another choice of orbitals often changes a share by 10 to 60% of itself, and typically moves a centre by 0.1 eV, or by 0.3 for an early metal's d and 0.7 for a metal's p."}, "notes": ["Our DFT code projects the states on free atoms' orbitals, made orthogonal by Löwdin's method, and our own script averages over energy, so counts and shares are approximate.", "A shell's centre is the mean energy of the middle 80% of its filled states, over all its element's atoms, and its marks are the means around their 10% and 90% points. Its count includes its share of the bonds, so a formally empty shell has one too.", "Energies are from the Fermi level, and states are counted down to −12 eV, or −17 for V 3d and Cr 3d. A shell may have gaps between its marks, so its centre is a mean and needn't be a level. Weight in a distant band can pull a mark far out, and the centre too.", "Densities of states are of both spins, and are converged to about 5%, except beside narrow peaks and in dips. Those at the Fermi level are averaged over about 0.1 eV, so beside a steep edge they take in its tail.", "The rest of the states lies in shells that aren't named, such as most elements' outer s, or in no orbital, as between the atoms. Most metals' empty p shells aren't projected on, so their neighbours' counts and shares take in part of that weight.", "These states are calculated without spin–orbit coupling, which would split Pt 5d.", "The remaining notes are on the crystal's structure and ground state.", "r²SCAN puts the magnetic metals Cr, Fe and Co too low in energy beside many of their compounds, so one that has been made can seem unstable, most of all where that element is among its competing phases.", "r²SCAN can give a metal moments that are too large, or that the real one lacks, and can choose the wrong order."], "values": {"filled_shells": {"V 3d": {"electrons_per_atom": 3.8, "centre_eV": -2.37, "lower_mark_eV": -5.7, "upper_mark_eV": -0.3}, "Cr 3d": {"electrons_per_atom": 4.9, "centre_eV": -1.97, "lower_mark_eV": -5.1, "upper_mark_eV": -0.4}, "Pt 5d": {"electrons_per_atom": 8.9, "centre_eV": -3.78, "lower_mark_eV": -6.2, "upper_mark_eV": -1.2}}, "states_at_the_fermi_level_per_eV_per_atom": 0.83, "mean_states_per_eV_per_atom_in_ranges_from_the_fermi_level": {"−1.5 to 0 eV": 0.96, "−0.3 to 0 eV": 0.86, "0 to 0.3 eV": 0.87, "0 to 1.5 eV": 0.77}, "shares_at_the_fermi_level_percent": {"Pt 5d": 45, "V 3d": 35, "Cr 3d": 10, "the rest": 10}, "states_at_the_fermi_level_per_eV_per_atom_of_its_element": {"V 3d": 1.62, "Cr 3d": 0.92, "Pt 5d": 0.52}}, "structure": {"cell": {"a": 14.002, "b": 3.882, "c": 6.235, "beta": 106.38}, "sites": [["V", "4i", 0.2776, 0, 0.3482], ["Cr", "2a", 0, 0, 0], ["Pt", "4i", 0.1008, 0, 0.4556], ["Pt", "4i", 0.1811, 0, 0.9146], ["Pt", "4i", 0.3563, 0, 0.8003], ["Pt", "4i", 0.4545, 0, 0.2704]], "relaxed_in": "r²SCAN", "starting_structure": "a calculated one from the Alexandria database"}, "ground_state": {"method": "r²SCAN", "program": "our DFT code", "energy_above_hull_meV_per_atom": 42, "magnetic_order": "antiferromagnetic"}, "notes_on_the_results": {"notes": ["Within 1.5 eV of the Fermi level the density of states, per eV and atom and averaged over about 0.1 eV, is highest (1.07) at −1.30 eV. Within 1.5 eV of the Fermi level it is lowest (0.57) at +1.25 eV."]}, "run_times": {"this_property": ["Our DFT code, r²SCAN single point with density of states (22 atoms, 162 k-points, 935-point k-mesh for the density of states, spin-polarised): 4.0 min on 16 vCPUs (AMD EPYC)."]}}